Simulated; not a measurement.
{"formula": "Ba2ZnHfTe5", "space_group": "Cmc2_1", "property": "refractive index and optical absorption", "method": {"name": "r²SCAN+rVV10 by independent particles, moved to HSE06's gap, without excitons, local fields, phonons or spin–orbit coupling", "program": "dft", "known_error": "In our tests on 54 crystals with direct gaps over 1.2 eV, it missed the refractive index measured below the gap by 3% on average, while Abbe numbers were about a quarter too high, and absorption near the edge was often only half the measured."}, "notes": ["If p, d or f levels of Te form a band edge, spin–orbit coupling mixes them, which can brighten a weak or forbidden transition, though not one that parity forbids, and can shrink the spread between polarisations.", "The remaining notes are on the crystal's structure and ground state.", "The ground state's band edges weren't searched for again with spin–orbit coupling, so its gap with that may be too wide. The ground state's two gaps alone don't show whether spin–orbit coupling has inverted the bands.", "With spin–orbit coupling a gap in r²SCAN+rVV10 is usually too narrow, unless the bands are inverted, so it needn't be nearer the real one than the gap without."], "caution": "Some of these results are doubtful; see the notes after them.", "structure": {"cell": {"a": 4.392, "b": 19.973, "c": 13.856}, "sites": [["Ba", "4a", 0, 0.1148, 0], ["Ba", "4a", 0, 0.1264, 0.3775], ["Zn", "4a", 0, 0.439, 0.2494], ["Hf", "4a", 0, 0.206, 0.6738], ["Te", "4a", 0, 0.0601, 0.6423], ["Te", "4a", 0, 0.2882, 0.0351], ["Te", "4a", 0, 0.3036, 0.3179], ["Te", "4a", 0, 0.348, 0.6858], ["Te", "4a", 0, 0.4998, 0.4125]], "relaxed_in": "r²SCAN+rVV10", "starting_structure": "a calculated one from the Alexandria database"}, "values": {"refractive_index_at_long_wavelengths": 2.94, "electronic_permittivity": 8.64, "refractive_index_at_589_nm": 3.47, "refractive_index_at_589_nm_by_polarisation": {"along a": 3.56, "along b": 3.59, "along c": 3.26}, "birefringence_at_long_wavelengths": 0.25, "birefringence_at_589_nm": 0.333, "abbe_number": null, "onset_of_direct_absorption_at_1_per_μm_eV": 1.1, "onset_above_band_gap_eV": 0.31, "onset_of_direct_absorption_at_10_per_μm_eV": 2.29, "direct_absorption_at_589_nm_per_μm": 2.0, "efficiency_of_an_ideal_solar_cell_0.5_μm_thick_by_direct_absorption_percent": 19.9}, "ground_state": {"method": "r²SCAN+rVV10", "program": "dft", "energy_above_hull_meV_per_atom": 29, "magnetic_order": "none"}, "notes_on_the_results": {"notes": ["Every transition is moved up by 0.33 eV, which makes the least direct gap 0.86 eV, as in HSE06. The band gap in HSE06 is 0.78 eV, and without phonons nothing is absorbed between the two.", "The transition across r²SCAN+rVV10's least direct gap, at Γ, is weak: its Kane energy 2|p|²/m is 0.03 eV, as a mean over polarisations (0.00 along a, 0.08 along b and 0.00 along c). That is summed over the 2 transitions within about 0.03 eV of the lowest. The first transition at that point whose mean Kane energy is 1 eV or more lies 1.35 eV higher.", "Some polarisation reaches 1 per μm at 1.03 eV, and at 2.15 eV all of them do, a spread of 1.12 eV. By axis, it is first reached at 1.03 eV along a, 2.15 eV along b and 1.18 eV along c.", "Up to 8 eV, the mean ε₂, smoothed by 0.1 eV, has peaks of 1.3 at 1.7 eV, 8.5 at 2.6 eV and 11 at 5.3 eV.", "Light of 589 nm lies above the direct gap, so the index there is the real part of a complex one, which we haven't tested and which can change fast with the wavelength. The mean index rises by 0.3613 from 656 to 486 nm, for an Abbe number of 6.9, which doesn't count, since the crystal absorbs at or near those wavelengths.", "Sunlight (AM1.5G) offers 55.6 mA/cm² above the band gap of 0.78 eV, of which a film 500 nm thick on a mirror, with no reflection at its front, absorbs 43.8 by direct transitions. With only the radiative loss of a perfect absorber with that gap, a film's efficiency would be 19.9%.", "Spin–orbit coupling, which is left out, narrows the least direct gap by 0.26 eV, and may move the onsets by as much. The absorption at 589 nm could then be much stronger. A solar cell's efficiency could be far from this one.", "The onsets share the error of HSE06's gap. In our tests on 27 semiconductors to which it gave under 1 eV, HSE06 missed the measured gap by 0.2 eV on average.", "The remaining notes are on the crystal's structure and ground state.", "In r²SCAN+rVV10, a gap as narrow as this crystal's is often half the real one, or less."]}, "run_times": {"this_property": ["HSE06 single point with band energies (18 atoms, 24 k-points, bands at 3 k-points): 57 s on 32 vCPUs (AMD EPYC).", "r²SCAN+rVV10 single point with independent-particle optics (18 atoms, 81 k-points, 272 bands, k·p interpolation between the k-points): 97 s on 16 vCPUs (AMD EPYC).", "r²SCAN+rVV10 single point with independent-particle optics (18 atoms, 81 k-points, 1 k-point for the optics, 60 empty bands): 56 s on 16 vCPUs (AMD EPYC).", "Together these used 71 vCPU-minutes."]}}